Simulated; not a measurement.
{"formula": "Na6VO5Br", "space_group": "F-43m", "property": "relaxed structure and formation energy", "method": {"name": "r²SCAN", "program": "dft", "known_error": "On oxides and halides in our tests, it missed measured formation enthalpies by 0.07 eV per atom and volumes by 1% on average. Its competing phases and elements may have used any of our builds. Put on one zero, their energies agreed within 0.13 meV per atom in nine of ten, but about one magnetic run in fifty ended in another state."}, "notes": ["A learned potential took the relaxation's first steps, and DFT finished it. No distortion of lower symmetry was looked for, except any that an order of spins or orbitals brings, so the crystal may be unstable against one.", "The hull is built from a list of measured and predicted phases of these elements, in the same method. Most of those were relaxed by a learned potential and then loosely by DFT, which in a few left the potential's cell as it was.", "In our tests the cohesive energies of 22 transition metals missed by 0.4 eV per atom on average, and a compound carries its elements' errors in proportion.", "A label such as O1 counts that element's sites, in the structure's order.", "The formation energy is relative to bcc Na, bcc V, O₂ molecules and solid Br₂.", "Our list of phases has no other structure of this formula, so none was compared.", "In a chromate or an alkali metal's vanadate, the gap in r²SCAN can be too wide, as four were by 15 to 23% in our tests."], "values": {"formation_energy_eV_per_atom": -2.036, "energy_above_hull_meV_per_atom": 5, "cohesive_energy_eV_per_atom": 4.09, "band_gap_eV": 3.03, "gap_is_direct": true, "least_direct_gap_eV": 3.03, "density_g_per_cm3": 2.66, "volume_Å3_per_atom": 16.77, "magnetic_order": "none", "dimensions_of_bonding": 3, "is_polar": false, "nearest_neighbours_Å": {"V–O": 1.72, "Na–O": 2.25, "Na–Br": 3.38}, "neighbours": {"Na": "3 O (1 at 2.25 and 2 at 2.28 Å), 4 Na at 3.18 Å, 2 V at 3.38 Å and 2 Br at 3.38 Å [NaO₃Br₂ trigonal bipyramid]", "V": "4 O at 1.72 Å [VO₄ tetrahedron]", "O1": "6 Na at 2.25 Å", "O2": "1 V at 1.72 Å and 3 Na at 2.28 Å", "Br": "12 Na at 3.38 Å"}, "lowest_mixture_of_other_formulas": [{"formula": "Na3VO4", "space_group": "Pmn2_1", "share_of_atoms": 0.615, "formation_energy_eV_per_atom": -2.343, "structure_is_from": "the Materials Project"}, {"formula": "Na3OBr", "space_group": "Pm-3m", "share_of_atoms": 0.385, "formation_energy_eV_per_atom": -1.559, "structure_is_from": "the Materials Project"}], "energy_above_that_mixture_meV_per_atom": 5}, "structure": {"cell": {"a": 9.554}, "sites": [["Na", "24f", 0.2352, 0, 0], ["V", "4c", 0.25, 0.25, 0.25], ["O", "4a", 0, 0, 0], ["O", "16e", 0.3537, 0.3537, 0.3537], ["Br", "4d", 0.75, 0.75, 0.75]], "relaxed_in": "r²SCAN", "before_relaxation": {"source": "a calculated one, made by putting other elements into a structure from the Materials Project or the Crystallography Open Database and relaxing it with the learned potential PET-OMat", "space_group": "F-43m", "cell": {"a": 9.726}, "sites": [["Na", "24f", 0.2349, 0, 0], ["V", "4c", 0.25, 0.25, 0.25], ["O", "4a", 0, 0, 0], ["O", "16e", 0.3538, 0.3538, 0.3538], ["Br", "4d", 0.75, 0.75, 0.75]]}}, "notes_on_the_results": {"notes": ["Through its 3 O and 2 Br, Na shares edges with 8 Na, and corners with 15 Na (Na–O/Br–Na 90 to 180°) and 2 V. Through its 4 O, V shares corners with 12 Na.", "No moments survive from a start with parallel spins.", "The band gap is direct, at X. The valence bands are as high at W, to within 0.01 eV."]}, "run_times": {"relaxation_and_ground_state": ["r²SCAN single point (13 atoms, 4×4×4 k-mesh, spin-polarised): 26 s on 4 vCPUs (Intel Xeon).", "r²SCAN relaxation, 2 runs (13 atoms): 9 s (4×4×4 k-mesh, 6 steps) and 9 s (6×6×6 k-mesh, 2 steps) on 4 vCPUs (AMD EPYC).", "r²SCAN single point with band energies, 2 runs (13 atoms, 4×4×4 k-mesh): 8 s (bands at 13 k-points) and 18 s (bands at 21 k-points) on 4 vCPUs.", "Together these used 4.7 vCPU-minutes."]}}